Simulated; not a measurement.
{"formula": "Ca2CoIrO6", "space_group": "P-1", "property": "electric field gradients and quadrupole couplings", "method": {"name": "r²SCAN+U (U = 2.3 eV on Co)", "program": "dft", "known_error": "These runs use the DFT code's usual PAW data, as the ground state did."}, "notes": ["The gradients are for atoms at rest. Vzz is the tensor's principal value of largest size. A coupling is the size of eQVzz/h, for the isotope's tabulated quadrupole moment Q (Stone, IAEA, INDC(NDS)-0833, 2021). A site's number counts its element's sites in the structure's order.", "Spin–orbit coupling is left out, which can move the gradients at and beside Ir. In our tests it moved some heavy elements' by next to nothing, and Bi's in Bi₂Se₃ by over half.", "The gradients are those of the magnetic state, whose order, uneven filling of the orbitals or slight distortion can give a site a gradient or an asymmetry that the structure's symmetry forbids. Where it makes a site's atoms differ, the largest is given. An NQR line leaves out the hyperfine field of that order, which would split it.", "The gradient at Ir depends on how its open d shell is filled, which spin–orbit coupling, left out here, can change. In our tests on four salts of Fe with nearly degenerate d orbitals, the splittings were mostly 1.6 to 3 times too large.", "The remaining notes are on the crystal's structure and ground state.", "The crystal's structure is within 0.1 Å of space group C2/m.", "With spin–orbit coupling a gap in r²SCAN+U is usually too narrow, so it needn't be nearer the real one than the gap without.", "The magnetic orders were compared without spin–orbit coupling, which is strong on Ir, and can change which is lowest.", "r²SCAN+U can choose the wrong magnetic order, or give one to a crystal that really has none.", "With a U, an order of the d orbitals can distort a crystal far more than it really does."], "caution": "The crystal's structure or ground state is in some doubt; see the notes after the results.", "structure": {"cell": {"a": 5.422, "b": 5.446, "c": 5.488, "alpha": 90.52, "beta": 119.33, "gamma": 119.76}, "sites": [["Ca", "2i", 0.4819, 0.2475, 0.7315], ["Co", "1a", 0, 0, 0], ["Ir", "1g", 0, 0.5, 0.5], ["O", "2i", 0.0086, 0.8002, 0.3152], ["O", "2i", 0.1051, 0.7426, 0.8406], ["O", "2i", 0.4862, 0.6859, 0.6819]], "relaxed_in": "r²SCAN+U (U = 2.3 eV on Co)", "starting_structure": "a calculated one from the Alexandria database"}, "values": {"sites": {"Ca": {"Vzz_1e21_V_per_m2": -2.88, "asymmetry": 0.48, "isotope": "43Ca", "quadrupole_coupling_size_MHz": 2.84, "highest_NQR_line_MHz": 0.593}, "Co": {"Vzz_1e21_V_per_m2": 9.01, "asymmetry": 0.3, "isotope": "59Co", "quadrupole_coupling_size_MHz": 91.5, "highest_NQR_line_MHz": 19.4}, "Ir": {"Vzz_1e21_V_per_m2": 2.73, "asymmetry": 0.47, "Vzz_axis": "at 49° to its shortest bond (to O)", "isotope": "191Ir", "quadrupole_coupling_size_MHz": 53.8, "highest_NQR_line_MHz": 27.9}, "O1": {"Vzz_1e21_V_per_m2": 8.52, "asymmetry": 0.09, "isotope": "17O", "quadrupole_coupling_size_MHz": 5.27, "highest_NQR_line_MHz": 1.58}, "O2": {"Vzz_1e21_V_per_m2": 8.26, "asymmetry": 0.18, "isotope": "17O", "quadrupole_coupling_size_MHz": 5.11, "highest_NQR_line_MHz": 1.52}, "O3": {"Vzz_1e21_V_per_m2": 8.68, "asymmetry": 0.09, "isotope": "17O", "quadrupole_coupling_size_MHz": 5.37, "highest_NQR_line_MHz": 1.61}}}, "ground_state": {"method": "r²SCAN+U", "program": "dft", "energy_above_hull_meV_per_atom": 33, "magnetic_order": "antiferromagnetic"}, "notes_on_the_results": {"notes": ["By Löwdin's projections in the DFT code, Ir's d orbitals hold 6.57 electrons, and dxy + dx²−y² − (dxz + dyz)/2 − dz² is 0.00, with z along the axis of Vzz. These counts move charge from anions to cations, so they compare only between sites with like neighbours, and to about 0.03 electron. A positive imbalance makes Vzz more positive, but uneven p orbitals, which aren't counted, often outweigh it.", "The gradient at Ir is less sure than the known error says.", "The remaining notes are on the crystal's structure and ground state.", "The crystal's relaxation began in space group C2/m with 10 atoms in the primitive cell, and didn't keep that symmetry.", "Another structure of this formula, one from the Materials Project in space group P2_1/c, lies 26 meV per atom below the crystal.", "The electrons with a U may settle in several states, and this is the lowest that a search found in this cell.", "The crystal has moments on Ir, which has no U, and in our tests on such compounds the gap in r²SCAN+U was typically a third of HSE06's."]}, "run_times": {"this_property": ["r²SCAN+U single point with electric field gradients (20 atoms, 180 k-points, spin-polarised): 89 s on 16 vCPUs (Intel Xeon).", "r²SCAN+U single point (20 atoms, 180 k-points, spin-polarised): 67 s on 16 vCPUs (AMD EPYC).", "Together these used 42 vCPU-minutes."]}}